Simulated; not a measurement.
{"formula": "C10H14CuN2O7S2", "space_group": "P-1", "property": "orbital make-up of the electronic states", "method": {"name": "r²SCAN+rVV10, with Löwdin's projections of the states", "program": "our DFT code", "known_error": "In our tests on 61 crystals, our DFT code and VASP agreed within 0.05 eV on a centre and 1 point on a share nine times in ten, but another choice of orbitals often changes a share by 10 to 60% of itself, and typically moves a centre by 0.1 eV, or by 0.3 for an early metal's d and 0.7 for a metal's p."}, "notes": ["Our DFT code projects the states on free atoms' orbitals, made orthogonal by Löwdin's method, and our own script averages over energy, so counts and shares are approximate.", "A shell's centre is the mean energy of the middle 80% of its filled states, over all its element's atoms, and its marks are the means around their 10% and 90% points. Its count includes its share of the bonds, so a formally empty shell has one too.", "Energies are from the valence-band top, and states are counted down to −12 eV. A shell may have gaps between its marks, so its centre is a mean and needn't be a level. Weight in a distant band can pull a mark far out, and the centre too.", "The shares of the highest filled and the lowest empty state are means over any states that are degenerate with them. Those within 0.3 eV can differ, since a flatter band nearby can outweigh that state.", "The rest of the states lies in shells that aren't named, such as most elements' outer s, or in no orbital, as between the atoms. Most metals' empty p shells aren't projected on, so their neighbours' counts and shares take in part of that weight.", "The remaining notes are on the crystal's structure and ground state.", "r²SCAN binds monovalent Cu in oxides too weakly against divalent Cu and the metal, by about 0.1 eV for each Cu atom in our test against measurement. So it makes Cu₂O unstable against CuO and Cu, though the real one is stable.", "Without a U, the gap in r²SCAN+rVV10 of a compound with moments on an open d shell can be several times too narrow.", "r²SCAN+rVV10 can choose the wrong magnetic order, or give one to a crystal that really has none."], "caution": "Some of these results are doubtful; see the notes after them.", "structure": {"cell": {"a": 7.084, "b": 9.287, "c": 11.544, "alpha": 66.58, "beta": 78.84, "gamma": 82.83}, "sites": [["N", "2i", 0.0546, 0.2083, 0.1408], ["N", "2i", 0.269, 0.0603, 0.3456], ["H", "2i", 0.0365, 0.7983, 0.2238], ["H", "2i", 0.0609, 0.9227, 0.9339], ["H", "2i", 0.1531, 0.6266, 0.4308], ["H", "2i", 0.133, 0.4558, 0.8283], ["H", "2i", 0.1824, 0.3011, 0.5059], ["H", "2i", 0.2601, 0.7663, 0.2047], ["H", "2i", 0.332, 0.5128, 0.4399], ["H", "2i", 0.2288, 0.0474, 0.6868], ["H", "2i", 0.3019, 0.7993, 0.642], ["H", "2i", 0.3214, 0.8201, 0.4195], ["H", "2i", 0.3525, 0.7458, 0.9807], ["H", "2i", 0.3621, 0.5465, 0.6014], ["H", "2i", 0.3881, 0.5028, 0.9278], ["H", "2i", 0.5461, 0.5511, 0.2755], ["Cu", "2i", 0.2806, 0.0576, 0.1733], ["C", "2i", 0.0339, 0.3356, 0.171], ["C", "2i", 0.0837, 0.8184, 0.9118], ["C", "2i", 0.1229, 0.5574, 0.8537], ["C", "2i", 0.2135, 0.1919, 0.4911], ["C", "2i", 0.2322, 0.1923, 0.369], ["C", "2i", 0.2374, 0.0495, 0.5916], ["C", "2i", 0.2457, 0.7183, 0.938], ["C", "2i", 0.2642, 0.585, 0.9093], ["C", "2i", 0.277, 0.9128, 0.5676], ["C", "2i", 0.2904, 0.9228, 0.4435], ["O", "2i", 0.1539, 0.8062, 0.2533], ["O", "2i", 0.2216, 0.5447, 0.4931], ["O", "2i", 0.1866, 0.2232, 0.8111], ["O", "2i", 0.2906, 0.0408, 1.0085], ["O", "2i", 0.4688, 0.5427, 0.646], ["O", "2i", 0.4663, 0.0515, 0.8048], ["O", "2i", 0.4762, 0.2696, 0.8706], ["S", "2i", 0.2158, 0.3746, 0.2386], ["S", "2i", 0.3545, 0.1498, 0.8738]], "relaxed_in": "r²SCAN+rVV10", "starting_structure": "a measured one from the Crystallography Open Database"}, "values": {"filled_shells": {"N 2p": {"electrons_per_atom": 3.6, "centre_eV": -5.3, "lower_mark_eV": -10.5, "upper_mark_eV": -1.7}, "H 1s": {"electrons_per_atom": 0.5, "centre_eV": -6.26, "lower_mark_eV": -9.6, "upper_mark_eV": -3.4}, "Cu 3d": {"electrons_per_atom": 9.3, "centre_eV": -2.05, "lower_mark_eV": -4.4, "upper_mark_eV": -0.6}, "C 2p": {"electrons_per_atom": 2.8, "centre_eV": -5.1, "lower_mark_eV": -9.9, "upper_mark_eV": -1.6}, "O 2p": {"electrons_per_atom": 5.0, "centre_eV": -3.57, "lower_mark_eV": -7.5, "upper_mark_eV": -1.0}, "S 3p": {"electrons_per_atom": 2.6, "centre_eV": -3.79, "lower_mark_eV": -7.6, "upper_mark_eV": -0.4}}, "shares_within_0.3_eV_of_the_valence_band_top_percent": {"O 2p": 24, "Cu 3d": 23, "S 3p": 19, "C 2p": 16, "N 2p": 12, "H 1s": 1, "the rest": 6}, "shares_within_0.3_eV_of_the_conduction_band_bottom_percent": {"Cu 3d": 59, "N 2p": 14, "O 2p": 13, "C 2p": 3, "S 3p": 2, "H 1s": 1, "the rest": 9}, "shares_of_the_highest_filled_state_percent": {"O 2p": 36, "Cu 3d": 29, "N 2p": 19, "C 2p": 6, "H 1s": 1, "S 3p": 1, "the rest": 8}, "shares_of_the_lowest_empty_state_percent": {"Cu 3d": 59, "N 2p": 14, "O 2p": 13, "C 2p": 3, "S 3p": 2, "H 1s": 1, "the rest": 9}}, "ground_state": {"method": "r²SCAN+rVV10", "program": "our DFT code", "energy_above_hull_meV_per_atom": 200, "magnetic_order": "antiferromagnetic"}, "notes_on_the_results": {"notes": ["What a shell has below the lowest energy that is counted, as in the 2s bands of N, O and F, is left out, so its count can be short. That limit may run through a band here, so the marks and centres of N 2p may depend on it.", "The remaining notes are on the crystal's structure and ground state.", "The crystal's relaxation moved far from the starting structure.", "Its volume ends 5% smaller than in the measured structure from which it began. The calculation leaves out thermal and zero-point expansion."]}, "run_times": {"this_property": ["Our DFT code, r²SCAN+rVV10 single point with density of states (72 atoms, 36 k-points, 336-point k-mesh for the density of states, spin-polarised): 16 min on 16 vCPUs (Intel Xeon)."]}}